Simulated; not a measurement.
{"formula": "CsPuIrO6", "space_group": "C2/m", "property": "band gap", "method": {"name": "HSE06, without phonons or spin–orbit coupling", "program": "dft", "known_error": "In our tests HSE06 left no gap in two magnets that are measured to have one of about 1 eV or more."}, "notes": ["The calculation keeps the crystal's symmetry, so it could miss a gap that needs orbitals or charges to order, or atoms to pair.", "Spin–orbit coupling, which is left out, can open a gap in a partly filled 4d or 5d shell.", "The remaining notes are on the crystal's structure and ground state.", "A partly filled 5f shell has several states in r²SCAN, and a calculation can end in one that is up to 0.1 eV per atom above the lowest, with another gap and another ranking of the magnetic orders. An order of the 5f electrons can distort a crystal far more here than it really does: in our tests it strained a cubic one by 3.5%.", "r²SCAN puts the filled 5f levels of plutonium too high and the empty ones too low, which can close a gap, and then makes its magnetic order unreliable.", "Without a U, r²SCAN can turn an insulating oxide or halide with moments into a metal.", "The magnetic orders were compared without spin–orbit coupling, which is strong on Ir, and can change which is lowest.", "r²SCAN can give a metal moments that are too large, or that the real one lacks, and can choose the wrong order."], "caution": "The crystal's structure or ground state is in some doubt; see the notes after the results.", "structure": {"cell": {"a": 13.022, "b": 7.185, "c": 7.809, "beta": 126.26}, "sites": [["Cs", "4i", 0.3866, 0, 0.6349], ["Pu", "2a", 0, 0, 0], ["Pu", "2c", 0, 0, 0.5], ["Ir", "4e", 0.25, 0.25, 0], ["O", "4i", 0.0751, 0, 0.3431], ["O", "4i", 0.3032, 0, 0.0487], ["O", "8j", 0.1218, 0.1997, 0.0524], ["O", "8j", 0.1247, 0.2031, 0.6945]], "relaxed_in": "r²SCAN", "starting_structure": "a calculated one from the Alexandria database"}, "values": {"band_gap_eV": 0.0}, "ground_state": {"method": "r²SCAN", "program": "dft", "energy_above_hull_meV_per_atom": 47, "band_gap_eV": 0.0, "band_gap_with_spin_orbit_eV": 0.0, "magnetic_order": "ferrimagnetic"}, "notes_on_the_results": {"notes": ["The valence and conduction bands overlap, by at least 0.13 eV.", "It isn't counted as a half-metal in HSE06: the minority spin has a gap of 0.12 eV, but the Fermi level lies at or beyond its lower edge.", "The remaining notes are on the crystal's structure and ground state.", "The crystal's relaxation began in space group Imma with 18 atoms in the primitive cell, and didn't keep that symmetry.", "The ground state's moments on plutonium are the spins alone, without the orbital moments that spin–orbit coupling brings. The real moments on plutonium, and their order, may be quite different, or they may vanish.", "Relaxing the crystal in its magnetic order failed or led to another order, so its structure is not its own minimum.", "Spin–orbit coupling takes the ground state's density of states at the Fermi level from 0.17 to 0.13 per eV per atom."]}, "run_times": {"this_property": ["HSE06 single point with band energies (18 atoms, 60 k-points, bands at 8 k-points, spin-polarised): 17 min on 16 vCPUs (Intel Xeon).", "HSE06 single point with band energies, 3 runs (18 atoms, 60 k-points, bands at 8 k-points, spin-polarised): 8.4 to 13 min each on 32 vCPUs, summing to 33 min.", "PBEsol+U single point, 9 runs (18 atoms, 2×2×2 k-mesh, spin-polarised): 33 s to 6.5 min each on 4 vCPUs (Intel Xeon), summing to 31 min.", "PBEsol+U search for the lowest filling of the orbitals (18 atoms, 2×2×2 k-mesh, spin-polarised, light settings): 4.0 min on 4 vCPUs (Intel Xeon).", "HSE06 single point with band energies, with its SCF unconverged (18 atoms, 60 k-points, bands at 8 k-points, spin-polarised): 4.0 min on 32 vCPUs (Intel Xeon).", "Together these used 26 vCPU-hours."]}}